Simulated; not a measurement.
{"formula": "Ac2HfO2N2", "space_group": "I4/mmm", "property": "spin–orbit splittings at the band edges", "method": {"name": "r²SCAN with spin–orbit coupling", "program": "dft", "known_error": "In our tests on 11 semiconductors with no atom heavier than tellurium, r²SCAN's split-off energies were typically 5% under the measured ones (in Carrier and Wei, arXiv:cond-mat/0403409), while its gaps are usually too narrow, and its spin splittings have had only one test against measurement (Sakano et al., arXiv:1205.3005)."}, "notes": ["The bands, and so the gap, were made self-consistent with spin–orbit coupling, with no atom moved.", "The crystal has an inversion, which with time reversal keeps every level twofold, so no band's spins are split.", "Coordinates of k are in the reciprocal axes of the conventional cell.", "The remaining notes are on the crystal's structure and ground state.", "The gap in r²SCAN is typically 20 to 30% too narrow, by our tests.", "With spin–orbit coupling a gap in r²SCAN is usually too narrow, so it needn't be nearer the real one than the gap without."], "structure": {"cell": {"a": 4.254, "c": 12.798}, "sites": [["Ac", "4e", 0, 0, 0.3641], ["Hf", "2a", 0, 0, 0], ["O", "4e", 0, 0, 0.1713], ["N", "4c", 0, 0.5, 0]], "relaxed_in": "r²SCAN", "starting_structure": "a calculated one from the Alexandria database"}, "values": {"r²SCAN_gap_without_the_coupling_eV": 1.41, "r²SCAN_gap_with_the_coupling_eV": 1.25, "valence_top_at": "zone-boundary point k = (0, 0, 1)", "conduction_bottom_at": "zone-boundary point k = (0, 0, 1)", "valence_spin_splitting_meV": 0, "valence_spin_splitting_coefficient_α_eV_Å": 0, "conduction_spin_splitting_meV": 0, "conduction_spin_splitting_coefficient_α_eV_Å": 0}, "ground_state": {"method": "r²SCAN", "program": "dft", "energy_above_hull_meV_per_atom": 21, "magnetic_order": "none"}, "notes_on_the_results": {"notes": ["Without the coupling, neither edge is a threefold level that lies clear of the other bands, so no split-off energy is given."]}, "run_times": {"this_property": ["r²SCAN+SOC single point with band energies (7 atoms, 72 k-points, with a search for the band edges over many further k-points): 38 s on 16 vCPUs (Intel Xeon)."]}}